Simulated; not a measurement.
{"formula": "Li2AuBi", "space_group": "F-43m", "property": "optical response and colour of a metal", "method": {"name": "r²SCAN", "program": "dft", "known_error": "In our tests on 21 metals, its reflectance near 633 nm missed the measured one by 4 percentage points in the median, but by 19 to 28 in copper, TiN and AuAl₂, and in an earlier test by 38 in VN."}, "notes": ["The spectrum is that of independent particles, without local fields or spin–orbit coupling. The free electrons' damping isn't calculated, but taken as 0.1 eV. The transitions between bands are smeared by 0.1 eV, and their lifetimes, which would smooth peaks and dips, are left out.", "A reflectance is a flat surface's at normal incidence, and the colour is that of its mirror reflection in daylight. They and ε are means over polarisations. The film is free-standing and has that mean ε, and the sunlight is AM1.5G. The sphere is far smaller than the wavelength, and a value for a range is a mean over photon energy. The dip is the lowest clear local minimum from 390 to 750 nm, and its place is only rough.", "r²SCAN puts the filled d bands of Au too high, so any transitions from them begin too low, in a true metal by some tenths of an eV.", "The lowest plasmon is taken as the first energy at which ε₁ rises through zero with an ε₂ under 2, or under 5 if that zero is sharp. The strongest peak of energy loss can lie far higher. Over 8 eV ε₁ often grazes zero, so the plasmon can be many eV wide, and another zero could have counted. Its energy hasn't been tested against measurement."], "structure": {"cell": {"a": 6.742}, "sites": [["Li", "4a", 0, 0, 0], ["Li", "4c", 0.25, 0.25, 0.25], ["Au", "4b", 0.5, 0.5, 0.5], ["Bi", "4d", 0.75, 0.75, 0.75]], "relaxed_in": "r²SCAN", "starting_structure": "a measured one from the Crystallography Open Database"}, "values": {"unscreened_plasma_energy_of_free_electrons_eV": 3.48, "lowest_plasmon_eV": 12.28, "interband_onset_eV": null, "reflectance_percent": {"450 nm": 43, "550 nm": 38, "633 nm": 40, "650 nm": 39}, "permittivity_at_633_nm": {"ε1": 7.3, "ε2": 12}, "dip_in_reflectance": {"wavelength_nm": 560, "reflectance_percent": 38}, "interband_ε2": {"0.5 eV": 24, "0.75 eV": 19, "1 eV": 16, "1.25 eV": 15, "1.5 eV": 13, "2 eV": 12, "3 eV": 16, "5 eV": 6.0}, "colour_CIELAB": {"L*": 69, "a*": 2, "b*": -5, "C*": 5}, "sunlight_absorbed_by_an_opaque_piece_percent": 55, "daylight_through_a_10_nm_film_percent": 35, "absorption_of_a_small_sphere_in_water_um2_per_um3": {"400 to 700 nm": 11, "700 to 1350 nm": 7.8}, "mean_interband_ε2_from_800_to_2500_nm": 17}, "ground_state": {"method": "r²SCAN", "program": "dft", "energy_above_hull_meV_per_atom": 30, "magnetic_order": "none"}, "notes_on_the_results": {"notes": ["The mean ε₁ first rises through zero at 0.92 eV, but with an ε₂ of 18 that is too damped to count as a plasmon. The lowest zero that is sharp, or has little loss, is the plasmon at 12.28 eV.", "Up to 8 eV, the mean ε₂ of the transitions between bands has local peaks of 21 at 3.5 eV and 5.2 at 6.4 eV. It is already over 1 at 0.3 eV, the lowest energy that is looked at, so no onset is given. A clear window, in which it stays under 1 just above the plasmon, is looked for only where the plasmon lies under 5 eV.", "The absorption of a small sphere of it in water has no strong, clear peak between 0.5 and 5 eV, but rises to 86 μm² per μm³ by 5 eV. The sphere's plasmon needs ε₁ near −3.5 and a small ε₂.", "The remaining notes are on the crystal's structure and ground state.", "Spin–orbit coupling takes the ground state's density of states at the Fermi level from 0.10 to 0.07 per eV per atom."]}, "run_times": {"this_property": ["r²SCAN single point with independent-particle optics (4 atoms, 9×9×9 k-mesh, 23 empty bands): 57 s on 4 vCPUs (AMD EPYC)."]}}